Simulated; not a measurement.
{"formula": "C11H17Cl3O4", "space_group": "P2_1", "property": "relaxed structure and formation energy", "method": {"name": "r²SCAN+rVV10", "program": "dft", "known_error": "On molecular and organic crystals with hydrogen in our tests, none with a Hubbard U, it put 14 formation energies 0.1 eV per atom below their measured enthalpies, and made volumes 5% too small, on average. Its competing phases and elements may have used any of our builds. Put on one zero, their energies agreed within 0.13 meV per atom in nine of ten, but about one magnetic run in fifty ended in another state."}, "notes": ["The hull is built from a list of measured and predicted phases of these elements, in the same method. Most of those were relaxed by a learned potential and then loosely by DFT, which in a few left the potential's cell as it was.", "The formation energy leaves out zero-point energy, which matters with so much hydrogen.", "The cohesive energy is relative to free atoms, and not to free molecules.", "An organic compound can lie far above the hull and still keep, since its bonds change only over high barriers.", "The groups are judged by their atoms' distances, and leave out bonds to metals.", "A label such as C1 counts that element's sites, in the structure's order.", "The formation energy is relative to graphite, H₂ molecules, O₂ molecules and Cl₂ molecules.", "Our list of phases has no other structure of this formula, so none was compared.", "In a crystal of molecules, the gap in r²SCAN+rVV10 was typically 35 to 45% narrower than by G₀W₀ in our tests."], "values": {"formation_energy_eV_per_atom": -0.369, "energy_above_hull_meV_per_atom": 195, "cohesive_energy_eV_per_atom": 4.36, "band_gap_eV": 4.33, "gap_is_direct": false, "least_direct_gap_eV": 4.41, "density_g_per_cm3": 1.58, "volume_Å3_per_atom": 9.6, "magnetic_order": "none", "covalent_groups_of_non_metals_per_formula_unit": {"C10H16O4": 1, "CHCl3": 1}, "dimensions_of_bonding": 0, "is_polar": true, "nearest_neighbours_Å": {"H–O": 0.99, "C–H": 1.09, "C–O": 1.22, "C–Cl": 1.76}, "neighbours": {"C1 and C7": "2 H at 1.09 Å (108 to 109° apart), 1 O at 1.43 to 1.45 Å and 1 C at 1.51 Å (O–C–C 110 to 111°)", "C2, C4, C6 and C10": "1 H at 1.09 to 1.10 Å and 3 C at 1.51 to 1.56 Å", "C3": "2 O at 1.22 and 1.34 Å (117° apart) and 1 C at 1.51 Å", "C5": "1 H at 1.09 Å, 1 O at 1.44 Å and 2 C at 1.52 and 1.53 Å", "C8": "2 H at 1.09 Å (107° apart) and 2 C at 1.52 and 1.54 Å (C–C–C 105°)", "C9": "1 H at 1.09 Å and 3 Cl (1 at 1.76, 1 at 1.77 and 1 at 1.78 Å)", "C11": "3 H at 1.09 Å and 1 C at 1.52 Å", "H1, H3, H4, H6, H7, H8, H9, H10, H11, H12, H13, H14, H15, H16 and H17": "1 C at 1.09 to 1.10 Å", "H2 and H5": "1 O at 0.99 Å, facing 1 O at 1.62 to 1.65 Å (O–H···O 163 to 166°)", "O1 and O2": "1 H at 0.99 Å and 1 C at 1.43 to 1.44 Å", "O3": "1 C at 1.22 Å", "O4": "2 C at 1.34 and 1.45 Å (120° apart)", "Cl1, Cl2 and Cl3": "1 C at 1.76 to 1.78 Å"}, "lowest_mixture_of_other_formulas": [{"formula": "(H3O)Cl", "space_group": "R3m", "share_of_atoms": 0.357, "formation_energy_eV_per_atom": -0.969, "structure_is_from": "the Materials Project"}, {"formula": "C", "share_of_atoms": 0.271}, {"formula": "CH4", "space_group": "I-43m", "share_of_atoms": 0.214, "formation_energy_eV_per_atom": -0.258, "structure_is_from": "the Materials Project"}, {"formula": "(H3O)Cl·2H2O", "space_group": "Cc", "share_of_atoms": 0.157, "formation_energy_eV_per_atom": -1.036, "structure_is_from": "the Materials Project"}], "energy_above_that_mixture_meV_per_atom": 195}, "structure": {"cell": {"a": 10.04, "b": 6.044, "c": 11.103, "beta": 93.81}, "sites": [["C", "2a", 0.014, 0.0193, 0.2847], ["C", "2a", 0.1187, 0.7149, 0.1589], ["C", "2a", 0.1387, 0.8355, 0.0429], ["C", "2a", 0.1322, 0.8686, 0.27], ["C", "2a", 0.1596, 0.7044, 0.374], ["C", "2a", 0.212, 0.5142, 0.1899], ["C", "2a", 0.263, 0.52, 0.9775], ["C", "2a", 0.2597, 0.5468, 0.3233], ["C", "2a", 0.2889, 0.1849, 0.6187], ["C", "2a", 0.3247, 0.5, 0.1049], ["C", "2a", 0.4059, 0.2878, 0.1203], ["H", "2a", 0.0072, 0.6181, 0.7964], ["H", "2a", -0.0019, 0.6181, 0.5419], ["H", "2a", 0.0153, 0.656, 0.1479], ["H", "2a", 0.0745, 0.4204, 0.7006], ["H", "2a", 0.0412, 0.4351, 0.381], ["H", "2a", 0.1538, 0.3617, 0.178], ["H", "2a", 0.1848, 0.3957, 0.9598], ["H", "2a", 0.2216, 0.9721, 0.2656], ["H", "2a", 0.1931, 0.1912, 0.5671], ["H", "2a", 0.1988, 0.7865, 0.4565], ["H", "2a", 0.2698, 0.392, 0.3736], ["H", "2a", 0.3362, 0.504, 0.9098], ["H", "2a", 0.3443, 0.1445, 0.0937], ["H", "2a", 0.3574, 0.6276, 0.3297], ["H", "2a", 0.3917, 0.6426, 0.1219], ["H", "2a", 0.4438, 0.2662, 0.2141], ["H", "2a", 0.4916, 0.2915, 0.0646], ["O", "2a", 0.0421, 0.1675, 0.3836], ["O", "2a", 0.0381, 0.5952, 0.4007], ["O", "2a", 0.0959, 0.0209, 0.0226], ["O", "2a", 0.2059, 0.7379, 0.9569], ["Cl", "2a", 0.2682, 0.0357, 0.7525], ["Cl", "2a", 0.3402, 0.4621, 0.6505], ["Cl", "2a", 0.4049, 0.0532, 0.5287]], "relaxed_in": "r²SCAN+rVV10", "before_relaxation": {"source": "a measured one from the Crystallography Open Database", "space_group": "P2_1", "cell": {"a": 10.523, "b": 6.04, "c": 11.231, "beta": 94.48}, "sites": [["C", "2a", 0.0183, 0, 0.2956], ["C", "2a", 0.1223, 0.7231, 0.1584], ["C", "2a", 0.1348, 0.8542, 0.0484], ["C", "2a", 0.1348, 0.8657, 0.2743], ["C", "2a", 0.173, 0.6919, 0.3705], ["C", "2a", 0.2182, 0.5254, 0.1822], ["C", "2a", 0.2504, 0.5508, 0.9704], ["C", "2a", 0.2713, 0.5556, 0.3112], ["C", "2a", 0.2904, 0.1775, 0.6136], ["C", "2a", 0.3168, 0.5221, 0.0917], ["C", "2a", 0.3991, 0.312, 0.0994], ["H", "2a", 0.0022, 0.6003, 0.7729], ["H", "2a", 0.003, 0.5773, 0.544], ["H", "2a", 0.0346, 0.6584, 0.1521], ["H", "2a", 0.0553, 0.4003, 0.6971], ["H", "2a", 0.0836, 0.4288, 0.3918], ["H", "2a", 0.1692, 0.3835, 0.1759], ["H", "2a", 0.1844, 0.4349, 0.9568], ["H", "2a", 0.208, 0.9698, 0.2689], ["H", "2a", 0.209, 0.1805, 0.5613], ["H", "2a", 0.211, 0.7634, 0.4453], ["H", "2a", 0.2837, 0.4104, 0.3513], ["H", "2a", 0.3126, 0.5324, 0.9094], ["H", "2a", 0.3446, 0.1819, 0.084], ["H", "2a", 0.3542, 0.634, 0.3147], ["H", "2a", 0.3744, 0.6521, 0.1078], ["H", "2a", 0.4431, 0.3007, 0.1793], ["H", "2a", 0.462, 0.3193, 0.0396], ["O", "2a", 0.0414, 0.1274, 0.4032], ["O", "2a", 0.0647, 0.5639, 0.3928], ["O", "2a", 0.0906, 0.0407, 0.0344], ["O", "2a", 0.1912, 0.7672, 0.9568], ["Cl", "2a", 0.2643, 0.0356, 0.7455], ["Cl", "2a", 0.338, 0.4536, 0.6473], ["Cl", "2a", 0.408, 0.0469, 0.5365]]}}, "measured": ["Measured at 173 K: a = 10.523 Å, b = 6.040 Å, c = 11.231 Å and β = 94.48° (Khera et al., Acta Crystallographica C, 2004; COD 2014572). The relaxed volume is 5.5% smaller. In the measured cell, the relaxed fractional coordinates put the farthest atom 0.46 Å from its measured place."], "notes_on_the_results": {"notes": ["DFT reaches this structure both by itself and after a learned potential has taken the relaxation's first steps. No distortion of lower symmetry was looked for, except any that an order of spins or orbitals brings, so the crystal may be unstable against one.", "Its volume ends 6% smaller than in the measured structure from which it began. The calculation leaves out thermal and zero-point expansion.", "The strongest bonds, judged by their lengths, form separate C₁₀H₁₆O₄ and CHCl₃ groups, and the shortest contact between those is H–O at 1.62 Å. That joins two of one kind of part, and not parts of different kinds. Between atoms other than H it is O–O at 2.59 Å.", "No moments survive from a start with parallel spins.", "The band gap is indirect, from the zone-boundary point k = (0, 0, 0.5) to a point near k = (0.07, 0.34, 0.46). The least direct gap lies at a point near k = (0, 0.23, 0.5). Here k is in the reciprocal axes of the conventional cell."]}, "run_times": {"relaxation_and_ground_state": ["The learned potential PET-MAD, first guess at the structure, which DFT may not use (70 atoms): 98 s on 4 vCPUs (AMD EPYC).", "r²SCAN+rVV10 single point, 2 runs (70 atoms, 16 k-points, spin-polarised): 14 to 19 s each on 16 vCPUs (AMD EPYC).", "r²SCAN+rVV10 relaxation, 4 runs (70 atoms): from 10 s (16 k-points, 2 steps) to 70 s (60 k-points, 2 steps) on 16 vCPUs, summing to 2.2 min.", "r²SCAN+rVV10 single point with band energies, 3 runs (70 atoms, 16 k-points): from 11 s (bands at 15 k-points) to 49 s (bands at 38 k-points) on 16 vCPUs, summing to 86 s.", "Together these used 74 vCPU-minutes."]}}